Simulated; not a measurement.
{"formula": "Fr2MnV2O6Br2", "space_group": "Cmm2", "property": "Bader charges", "method": {"name": "r²SCAN+U (U = 1.7 eV on Mn and 1 eV on V), with Bader's analysis of the density", "program": "our DFT code", "known_error": "In our tests on over 100 crystals, our DFT code's and VASP's mean charges of an element differed by 0.01 e in the median, and by about 0.3 e at most, in perchlorates, where our DFT code's match a calculation with all the electrons."}, "notes": ["Sites are numbered by element in the order of the structure's list, and are given only where an element's atoms differ by 0.05 e or more.", "A Bader charge is not an oxidation state: in a salt it's usually smaller, and in an alloy it also counts how the atoms share the space.", "Our own script averages the atoms' charges, and gives any maximum of the density on a bond between two like atoms of a non-metal or metalloid to those atoms.", "The values leave out spin–orbit coupling.", "The remaining notes are on the crystal's structure and ground state.", "Nearly all the compounds of Fr from which the hull is built are copies of like elements' compounds, so a missing competing phase is likelier than usual.", "In our tests on oxides of divalent Mn or Ni, the gap in r²SCAN with a U was mostly too narrow, by up to 1.8 eV.", "r²SCAN+U can choose the wrong magnetic order, or give one to a crystal that really has none."], "structure": {"cell": {"a": 5.682, "b": 17.74, "c": 5.965}, "sites": [["Fr", "4e", 0, 0.3655, 0], ["Mn", "2a", 0, 0, 0.4853], ["V", "4e", 0, 0.1993, 0.4911], ["O", "4c", 0.25, 0.25, 0.3857], ["O", "4e", 0, 0.1106, 0.3956], ["O", "4e", 0, 0.2004, 0.7621], ["Br", "2a", 0, 0, 0.9194], ["Br", "2b", 0, 0.5, 0.477]], "relaxed_in": "r²SCAN+U (U = 1.7 eV on Mn and 1 eV on V)", "starting_structure": "a guess, made by putting other elements into another crystal's structure, with its cell estimated from like compounds, by learned potentials and a fit to DFT's volumes"}, "values": {"mean_charges_e": {"Fr": 0.9, "Mn": 1.48, "V": 2.27, "O": -1.05, "Br": -0.76}, "charges_of_unlike_sites_e": {"O1": -1.14, "O2": -1.07, "O3": -0.93}, "mean_basin_volumes_Å3": {"Fr": 41.5, "Mn": 12.6, "V": 7.9, "O": 18.6, "Br": 38.7}}, "ground_state": {"method": "r²SCAN+U", "program": "our DFT code", "energy_above_hull_meV_per_atom": 13, "magnetic_order": "antiferromagnetic"}, "run_times": {"this_property": ["Our DFT code, r²SCAN+U single point with Bader charges (26 atoms, 96 k-points, spin-polarised): 44 s on 16 vCPUs (AMD EPYC)."]}}